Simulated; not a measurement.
{"formula": "La4IrS3", "space_group": "Cmmm", "property": "Bader charges", "method": {"name": "r²SCAN+rVV10, with Bader's analysis of the density", "program": "our DFT code", "known_error": "In our tests on over 100 crystals, our DFT code's and VASP's mean charges of an element differed by 0.01 e in the median, and by about 0.3 e at most, in perchlorates, where our DFT code's match a calculation with all the electrons."}, "notes": ["Sites are numbered by element in the order of the structure's list, and are given only where an element's atoms differ by 0.05 e or more.", "A Bader charge is not an oxidation state: in a salt it's usually smaller, and in an alloy it also counts how the atoms share the space.", "Our own script averages the atoms' charges, and gives any maximum of the density on a bond between two like atoms of a non-metal or metalloid to those atoms.", "Electrons between the atoms, as in an electride, count as an atom's unless the density has a maximum there.", "The values leave out spin–orbit coupling."], "structure": {"cell": {"a": 8.397, "b": 12.011, "c": 4.12}, "sites": [["La", "4g", 0.2664, 0, 0], ["La", "4j", 0, 0.2485, 0.5], ["Ir", "2c", 0.5, 0, 0.5], ["S", "2d", 0, 0, 0.5], ["S", "4e", 0.25, 0.25, 0]], "relaxed_in": "r²SCAN+rVV10", "starting_structure": "a calculated one from the Alexandria database"}, "values": {"mean_charges_e": {"La": 1.6, "Ir": -1.96, "S": -1.48}, "charges_of_unlike_sites_e": {"La1": 1.54, "La2": 1.65}, "mean_basin_volumes_Å3": {"La": 22.2, "Ir": 33.1, "S": 28.6}}, "ground_state": {"method": "r²SCAN+rVV10", "program": "our DFT code", "energy_above_hull_meV_per_atom": 32, "magnetic_order": "none"}, "run_times": {"this_property": ["Our DFT code, r²SCAN+rVV10 single point with Bader charges (8 atoms, 432 k-points): 10 s on 16 vCPUs (AMD EPYC)."]}}